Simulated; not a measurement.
{"formula": "ZnWO4", "space_group": "P2/c", "property": "the optical frequencies, with the atoms that move in each", "method": {"name": "lattice dynamics at Γ, starting from the crystal as relaxed in SCAN", "program": "VASP 6.6.1", "run_in": "SCAN", "as_run": ["VASP calculated the vibrations at Γ from displacements in SCAN, for the relaxed crystal."], "in_general": "The harmonic frequencies at the zone centre of the primitive cell are calculated in the ground state's own method and magnetic order, for a metal or an insulator. They leave out the longitudinal shift, anharmonicity and the rest of the zone, so they can't show that a crystal is stable. Against 15 or more crystals' measurements, r²SCAN's and HSE06's highest frequency was typically 2 or 3% off, more if soft. Our DFT code gives the force constants, or VASP the forces on displaced atoms, from which our own scripts take them. The scripts impose the crystal's symmetry and the acoustic sum rule, and find the modes."}, "notes": ["VASP calculated the vibrations at Γ from displacements in SCAN, for the relaxed crystal."], "values": {"lowest_optical_vibration_at_Γ_in_cm⁻¹": 86, "highest_vibration_at_Γ_without_the_longitudinal_shift_in_cm⁻¹": 911}, "structure": {"cell": {"a": 4.661, "b": 5.721, "c": 4.891, "beta": 90.47}, "sites": [["Zn", "2e", 0, 0.1817, 0.25], ["W", "2f", 0.5, 0.6849, 0.25], ["O", "4g", 0.2442, 0.1231, 0.5962], ["O", "4g", 0.2828, 0.3945, 0.0625]], "relaxed_in": "SCAN", "starting_structure": "a measured one from the Crystallography Open Database"}, "notes_on_the_results": {"notes": ["Optical vibrations at Γ in cm⁻¹, each with the element that has the largest share of its kinetic energy: 86 (78% W), 123 (59% Zn), 144 (50% Zn), 146 (73% Zn), 157 (79% Zn), 172 (74% Zn), 180 (75% Zn), 192 (71% O), 193 (52% W), 241 (83% O), 261 (87% O), 277 (98% O), 277 (62% O), 279 (38% W), 318 (98% O), 320 (96% O), 342 (88% O), 346 (98% O), 361 (92% O), 409 (98% O), 431 (100% O), 455 (98% O), 506 (98% O), 510 (96% O), 544 (100% O), 552 (89% O), 667 (95% O), 670 (97% O), 718 (97% O), 767 (89% O), 794 (91% O), 870 (99% O), 911 (96% O). In a polar crystal these are the transverse frequencies.", "Each element's frequency in cm⁻¹, if one of its atoms moved in every primitive cell, all in step, with the other atoms held, as a root mean square over sites and directions: Zn 173, W 257 and O 519. The root mean square of all the frequencies at Γ, with the three acoustic ones as zero, is 442 cm⁻¹."]}, "run_times": {"this_calculation": ["VASP, SCAN forces in one displaced cell for Γ phonons, 20 runs (12 atoms, 72 k-points): 1.8 to 3.3 min each on 16 vCPUs, summing to 49 min."]}}